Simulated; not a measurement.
{"formula": "NaIO4", "space_group": "I4_1/a", "property": "relaxed structure and ground state", "method": {"name": "revPBE+D3", "program": "dft", "in_general": "The crystal is relaxed with density functional theory in a plane-wave PAW code, using revPBE+D3, with spin. That is revPBE, a GGA functional, with the D3(BJ) correction for dispersion forces. DFT starts from a learned potential's guess (PET-MAD or PET-OMat) where that lies near the starting structure, and from the starting structure too where the guess goes far. A few collinear magnetic orders are tried wherever a moment survives, and the relaxation keeps the starting symmetry unless such an order lowers it. All this is at 0 K, for perfectly ordered crystals, without zero-point energy, spin–orbit coupling or a Hubbard U."}, "values": {"volume_Å3_per_atom": 14.47, "density_g_per_cm3": 4.09, "formation_energy_eV_per_atom": -0.629, "band_gap_eV": 1.99, "least_direct_gap_eV": 2.03, "magnetic_order": "none"}, "structure": {"origin_choice": 2, "cell": {"a": 5.367, "c": 12.055}, "sites": [["Na", "4a", 0, 0.25, 0.125], ["I", "4b", 0, 0.25, 0.625], ["O", "16f", 0.1503, 0.0115, 0.7059]], "relaxed_in": "revPBE+D3", "starting_structure": "a measured one from the Crystallography Open Database", "before_relaxation": {"space_group": "I4_1/a", "origin_choice": 2, "cell": {"a": 5.337, "c": 11.947}, "sites": [["Na", "4a", 0, 0.25, 0.125], ["I", "4b", 0, 0.25, 0.625], ["O", "16f", 0.1501, 0.0159, 0.7056]]}}, "measured": ["Measured at an unlisted temperature: a = 5.337 Å and c = 11.947 Å (Kálmán and Cruickshank, Acta Crystallographica B 26, 1782, 1970; COD 2106357). The relaxed volume is 2.0% larger. In the measured cell, the relaxed fractional coordinates put every atom within 0.03 Å of its measured place."], "notes_on_the_results": {"notes": ["Relaxed NaIO₄: space group I4_1/a, 12 atoms in the primitive cell, 14.47 Å³ per atom, 4.09 g/cm³", "Neighbours: Na has 8 O (4 at 2.54 and 4 at 2.60 Å) [NaO₈ triangular dodecahedron]. I has 4 O at 1.80 Å [IO₄ tetrahedron, angles 107 to 114°]. O has 1 I at 1.80 Å and 2 Na at 2.54 and 2.60 Å.", "Formation energy: −0.629 eV per atom, from bcc Na (space group Im-3m), solid I₂ (space group Cmce) and O₂ molecules.", "Magnetism: no moments survive from a start with parallel spins.", "Band gap (revPBE+D3): 1.99 eV, indirect, from a point near k = (0.1, 0.22, 0.1) to Γ. At their nearest, the two edges' k-points lie 0.29 Å⁻¹ apart. The least direct gap is 2.03 eV, at Γ. Here k is in the reciprocal axes of the conventional cell."]}, "run_times": {"this_calculation": ["revPBE+D3 single point, 2 runs (12 atoms): 3 s (200 k-points) and 7 s (75 k-points, spin-polarised) on 4 vCPUs.", "revPBE+D3 relaxation (12 atoms, 75 k-points, 5 steps): 8 s on 4 vCPUs (AMD EPYC).", "revPBE+D3 single point with band energies, 2 runs (12 atoms, 75 k-points): 5 s (bands at 21 k-points) and 8 s (bands at 50 k-points) on 4 vCPUs (Intel Xeon).", "s-dftd3, D3 dispersion energies at several volumes (12 atoms): 1 s on 4 vCPUs (AMD EPYC).", "Together these used 2.1 vCPU-minutes."]}}